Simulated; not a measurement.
{"material": "amorphous Si₈₈H₁₂ at 2.144 g/cm³", "nominal_atomic_percent": {"H": 12.0, "Si": 88.0}, "how_its_cells_were_made": "Learned potentials (NEPs) cooled 6 melts of about 109 atoms (starting temperature 2100 to 2400 K) at 4.5 to 21 K/ps, at the stated density. Of several coolings of each, the amorphous one of lowest energy was annealed by the learned potential PET-MAD. The amorphous ones were 6 from NEP89. VASP, in r²SCAN+rVV10 without spin, then relaxed each glass's atoms at 0 K. Springs hindered gas molecules from forming while it was hot. The density is an input. So fast a quench leaves far more dangling bonds than a real film has, and the composition may really crystallise or unmix.", "cell": "Number 4 of 6. One cell's values scatter about the glass's.", "atoms_in_the_cell": {"H": 12, "Si": 94}, "structure": {"method": "A learned potential's quench, last relaxed in r²SCAN+rVV10 by our DFT code.", "cubic_cell_side_angstrom": 12.712, "positions_angstrom": {"H": [[5.6, 5.78, 5.83], [10.15, 5.45, 10.85], [6.23, 7.45, 3.01], [9.16, 8.14, 7.66], [7.56, 5.97, 3.88], [10.54, 4.99, 1.98], [8.99, 7.06, 12.4], [1.94, 9.61, 4.35], [8.89, 6.27, 8.86], [6.56, 7.48, 12.56], [7.82, 5.92, 6.39], [12.43, 5.24, 9.44]], "Si": [[3.95, 1.45, 6.27], [1.46, 8.18, 4.33], [6.78, 0.75, 0.52], [1.83, 3.92, 2.18], [11.7, 11.54, 7.64], [5.69, 10.05, 10.82], [10.24, 0.47, 6.62], [4.1, 3.25, 2.62], [9.26, 10.03, 5.43], [0.05, 11.25, 11.16], [10.38, 1.88, 2.55], [11.71, 1.61, 0.61], [6.41, 11.95, 7.47], [2.91, 0.62, 0.39], [11.13, 8.17, 10.21], [4.61, 10.62, 6.54], [7.14, 3.95, 10.7], [9.51, 4.15, 10.48], [3.34, 6.82, 4.35], [10.97, 2.81, 6.77], [5.31, 8.12, 12.01], [11.38, 10.7, 2.08], [1.16, 0.24, 10.05], [9.03, 0.84, 10.19], [4.03, 6.66, 2.14], [11.3, 0.73, 4.46], [1.92, 9.43, 1.02], [8.49, 1.57, 8.01], [2.81, 10.22, 8.05], [0.08, 2.3, 10.08], [8.74, 10.35, 12.53], [0.57, 7.82, 2.17], [0.28, 2.84, 7.86], [1.74, 11.72, 1.54], [5.55, 4.86, 1.72], [11.14, 10.48, 9.67], [9.89, 8.25, 12.35], [1.88, 6.08, 1.25], [3.28, 12.67, 10.9], [0.09, 8.07, 6.24], [9.17, 11.15, 1.99], [7.66, 4.49, 6.81], [6.16, 3.96, 8.49], [2.67, 4.87, 5.41], [1.7, 1.35, 6.8], [3.46, 10.44, 10.31], [7.2, 0.83, 4.23], [6.79, 3.21, 4.93], [11.54, 10.03, 5.92], [11.27, 4.42, 5.01], [7.52, 4.64, 3.2], [8.19, 12.13, 5.86], [1.84, 5.96, 11.58], [1.67, 8.07, 8.05], [5.66, 10.38, 2.16], [1.69, 12.24, 3.83], [5.73, 1.53, 7.92], [7.86, 9.24, 7.15], [10.97, 8.43, 1.8], [0.83, 3.85, 4.3], [12.36, 12.06, 0.56], [0.78, 1.55, 4.67], [4.7, 6.92, 6.24], [5.95, 8.82, 5.82], [9.12, 11.27, 10.43], [0.76, 7.66, 10.29], [1.62, 3.59, 11.3], [6.69, 8.77, 3.53], [10.06, 7.05, 8.37], [4.4, 3.3, 4.94], [12.27, 11.3, 4.14], [2.7, 5.97, 7.55], [1.62, 9.52, 11.43], [5.27, 12.41, 3.34], [7.03, 1.65, 11.13], [11.54, 6.14, 6.68], [3.74, 12.16, 5.02], [4.94, 1.32, 10.09], [1.25, 12.06, 7.91], [9.39, 3.73, 8.15], [4.19, 5.04, 9.09], [8.98, 9.16, 3.24], [4.16, 6.32, 11.06], [10.7, 2.21, 11.19], [5.34, 4.6, 12.09], [6.54, 11.1, 0.07], [9.88, 4.16, 3.04], [7.3, 10.51, 9.12], [4.15, 8.8, 1.25], [4.76, 1.22, 1.65], [3.86, 3.31, 10.71], [0.42, 5.13, 8.11], [1.25, 2.38, 0.55], [8.42, 0.66, 2.24]]}}, "density": {"method": "It's an input.", "g_per_cm3": 2.14}, "pressure": {"method": "The static pressure at that density, in r²SCAN+rVV10 by our DFT code.", "known_error": "It was within 1.5 GPa of VASP's in 19 films. It depends on the quench, and isn't a prediction of a deposited film's stress.", "gpa": 0.1}, "thermal_conductivity": {"method": "Calculated by the harmonic theory of Allen and Feldman, in r²SCAN+rVV10 without spin, by our plane-wave PAW DFT code. That relaxed the cell's atoms again at its volume, to 0.003 eV/Å, and found its force constants by perturbation theory, at 500 eV and the k-point (¼, ¼, ¼). They were interpolated to 4×4×4 wavevectors, with the long-ranged forces of the Born charges. A mode's diffusivity sums its couplings to the others by the heat flux, and we gave that sum's delta function a Gaussian's standard deviation of 1.1 meV, which is four spacings of the lower half of the modes. The modes have Bose–Einstein statistics, and the structure is frozen at every temperature. Anharmonicity, the long free paths of sound waves, any electrons' heat and a film's interfaces are left out.", "known_error": "It failed its check, and can read far too low. For 17 films of silicon nitride, silicon and carbon at room temperature, it gave a median 0.7 of the measured value, and 0.4 to 1.0 for eight in ten. It told them apart no better than one constant does. Hydrogenated silicon came out at a third of the measured value, and a bulk diamond-like carbon at under a tenth. Three carbon films read 0.8 to 1.5 at room temperature, and 0.4 to 0.9 at 100 K.", "cautions": ["Some of these results are doubtful; see the notes after them."], "at_300_k_w_per_m_k": 0.669, "along_x_y_and_z_at_300_k_w_per_m_k": [0.682, 0.559, 0.766], "by_temperature_w_per_m_k": {"100 K": 0.402, "150 K": 0.528, "200 K": 0.6, "250 K": 0.643, "300 K": 0.669, "400 K": 0.699, "500 K": 0.714, "600 K": 0.722}, "notes_on_the_results": {"cautions": ["In this cell, halving or doubling the Gaussian changes the value at 100 K by 14%."]}}, "dielectric_response": {"method": "Perturbation theory in r²SCAN+rVV10 by our DFT code, on a shifted 2×2×2 mesh, with the ions' part from the harmonic modes at Γ. One soft mode can dominate that part in a cell.", "known_error": "These weren't checked against measurements, and defect levels in a quenched cell's gap can inflate them. In 16 cells the electronic constant was a median 7% above that of a method in VASP, and the static one 11%.", "electronic_dielectric_constant": 16.0, "static_dielectric_constant": 18.2, "mean_born_charges_e": {"H": -0.79, "Si": 0.1}}, "run_times": ["r²SCAN+rVV10 relaxation, perturbation theory with a field and Allen–Feldman sums in our DFT code (106 atoms): 1,902 s on 16 vCPUs (AMD EPYC)."]}